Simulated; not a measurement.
{"formula": "Mg8Ir2Bi", "space_group": "Cm", "property": "relaxed structure and formation energy", "method": {"name": "r²SCAN", "program": "our DFT code", "known_error": "On alloys and other crystals with few anions or none in our tests, it missed measured formation enthalpies by 0.05 eV per atom and volumes by 1.5% on average. Its competing phases and elements may have used any of our builds. Put on one zero, their energies agreed within 0.13 meV per atom in nine of ten, but about one magnetic run in fifty ended in another state."}, "notes": ["The values with spin–orbit coupling rest on a further run, with no atom moved. All the others leave it out. In our tests on six compounds, our DFT code and VASP differed by 0.01 eV per atom on average in the coupling's effect on the formation energy.", "The hull is built from a list of measured and predicted phases of these elements, in the same method. Most of those were relaxed by a learned potential and then loosely by DFT, which in a few left the potential's cell as it was.", "In our tests the cohesive energies of 22 transition metals missed by 0.4 eV per atom on average, and a compound carries its elements' errors in proportion.", "Without spin–orbit coupling, which lowers free atoms of Tl, Pb, Bi and Po, the cohesive energy is too high.", "The states at the Fermi level are averaged over about 0.1 eV.", "A label such as Mg1 counts that element's sites, in the structure's order.", "The formation energy is relative to hcp Mg, fcc Ir and rhombohedral Bi.", "Our list of phases has no other structure of this formula, so none was compared."], "structure": {"cell": {"a": 8.054, "b": 14.192, "c": 4.568, "beta": 123.46}, "sites": [["Mg", "2a", 0, 0, 0], ["Mg", "2a", 0.2637, 0, 0.7198], ["Mg", "4b", 0.0843, 0.3708, 0.6167], ["Mg", "4b", 0.381, 0.2081, 0.9224], ["Mg", "4b", 0.4484, 0.3301, 0.4886], ["Ir", "4b", 0.189, 0.1658, 0.2359], ["Bi", "2a", 0.6887, 0, 0.2188]], "relaxed_in": "r²SCAN", "before_relaxation": {"source": "a calculated one from the Alexandria database", "space_group": "Cm", "cell": {"a": 8.036, "b": 14.335, "c": 4.684, "beta": 123.71}, "sites": [["Mg", "2a", 0, 0, 0], ["Mg", "2a", 0.2583, 0, 0.6908], ["Mg", "4b", 0.0843, 0.3708, 0.6446], ["Mg", "4b", 0.3785, 0.205, 0.9545], ["Mg", "4b", 0.4412, 0.3275, 0.5148], ["Ir", "4b", 0.1842, 0.1659, 0.269], ["Bi", "2a", 0.6839, 0, 0.2396]]}}, "values": {"formation_energy_eV_per_atom": -0.226, "energy_above_hull_meV_per_atom": 106, "cohesive_energy_eV_per_atom": 2.97, "band_gap_eV": 0.0, "states_at_fermi_level_per_eV_per_atom": 0.32, "unenhanced_sommerfeld_coefficient_mJ_per_K2_per_mol_of_atoms": 0.75, "density_g_per_cm3": 6.01, "volume_Å3_per_atom": 19.8, "magnetic_order": "none", "formation_energy_with_spin_orbit_eV_per_atom": -0.21, "band_gap_with_spin_orbit_eV": 0.0, "states_at_fermi_level_with_spin_orbit_per_eV_per_atom": 0.33, "dimensions_of_bonding": 3, "is_polar": true, "nearest_neighbours_Å": {"Mg–Ir": 2.68, "Mg–Mg": 2.76, "Mg–Bi": 2.88}, "neighbours": {"Mg1": "2 Ir at 2.68 Å, 8 Mg at 2.76 to 3.46 Å and 2 Bi at 3.03 and 3.17 Å [distorted cuboctahedron]", "Mg2": "8 Mg at 2.76 to 3.40 Å, 1 Bi at 2.88 Å and 2 Ir at 3.05 Å", "Mg3": "1 Ir at 2.71 Å, 8 Mg at 2.88 to 3.45 Å and 2 Bi at 3.01 Å", "Mg4": "3 Ir (2 at 2.69 and 1 at 2.74 Å) and 7 Mg at 2.88 to 3.08 Å", "Mg5": "3 Ir (1 at 2.75, 1 at 2.85 and 1 at 2.91 Å), 9 Mg at 2.90 to 3.46 Å and 1 Bi at 2.98 Å", "Ir": "9 Mg at 2.68 to 3.05 Å", "Bi": "9 Mg at 2.88 to 3.17 Å [2 more Mg at 3.60 Å]"}, "lowest_mixture_of_other_formulas": [{"formula": "Mg3Ir", "space_group": "P6_3cm", "share_of_atoms": 0.672, "formation_energy_eV_per_atom": -0.35, "structure_is_from": "the Materials Project"}, {"formula": "Mg3Bi2", "space_group": "Ia-3", "share_of_atoms": 0.227, "formation_energy_eV_per_atom": -0.324, "structure_is_from": "the Materials Project"}, {"formula": "Mg44Ir7", "space_group": "F-43m", "share_of_atoms": 0.101, "formation_energy_eV_per_atom": -0.228, "structure_is_from": "the Materials Project"}], "energy_above_that_mixture_meV_per_atom": 106}, "notes_on_the_results": {"notes": ["DFT reaches this structure both by itself and after a learned potential has taken the relaxation's first steps. No distortion of lower symmetry was looked for, except any that an order of spins or orbitals brings, so the crystal may be unstable against one.", "No lower state came from starting with parallel or opposed spins."]}, "run_times": {"relaxation_and_ground_state": ["The learned potential PET-MAD, first guess at the structure, which DFT may not use (11 atoms): 12 s on 4 vCPUs (AMD EPYC).", "Our DFT code, r²SCAN single point, 4 runs (11 atoms): from 25 s (160 k-points, light settings) to 41 s (45 k-points, spin-polarised) on 4 vCPUs (Intel Xeon), summing to 2.2 min.", "Our DFT code, r²SCAN single point, 8 runs: from 16 s (11 atoms, 160 k-points, spin-polarised, light settings) to 44 s (22 atoms, 100 k-points, spin-polarised, light settings) on 16 vCPUs, summing to 3.5 min.", "Our DFT code, r²SCAN relaxation, 3 runs (11 atoms): from 19 s (200 k-points, 8 steps) to 44 s (200 k-points, 6 steps) on 16 vCPUs, summing to 87 s.", "Our DFT code, r²SCAN single point with band energies (11 atoms, 192 k-points, bands at 294 k-points): 51 s on 16 vCPUs (Intel Xeon).", "Our DFT code, r²SCAN single point with density of states (11 atoms, 84 k-points, 672-point k-mesh for the density of states): 12 s on 16 vCPUs (AMD EPYC).", "Our DFT code, r²SCAN+SOC single point with density of states (11 atoms, 84 k-points, 672-point k-mesh for the density of states): 3.0 min on 16 vCPUs (Intel Xeon).", "Together these used 2.5 vCPU-hours."]}}